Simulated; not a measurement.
{"formula": "Ba2AgAu", "space_group": "Amm2", "property": "electric field gradients and quadrupole couplings", "method": {"name": "r²SCAN", "program": "dft", "known_error": "These runs use's own PAW data, which differ from the ground state's."}, "notes": ["The gradients are for atoms at rest. Vzz is the tensor's principal value of largest size. A coupling is the size of eQVzz/h, for the isotope's tabulated quadrupole moment Q (Stone, IAEA, INDC(NDS)-0833, 2021). A site's number counts its element's sites in the structure's order.", "Spin–orbit coupling is left out, which can move the gradients at and beside Au. In our tests it moved some heavy elements' by next to nothing, and Bi's in Bi₂Se₃ by over half."], "caution": "Some of these results are doubtful; see the notes after them.", "values": {"sites": {"Ba1": {"Vzz_1e21_V_per_m2": 4.03, "asymmetry": 0.38, "isotope": "137Ba", "quadrupole_coupling_size_MHz": 23.0, "highest_NQR_line_MHz": 11.8}, "Ba2": {"Vzz_1e21_V_per_m2": -1.85, "asymmetry": 0.83, "isotope": "137Ba", "quadrupole_coupling_size_MHz": 10.6, "highest_NQR_line_MHz": 5.87}, "Ag": {"Vzz_1e21_V_per_m2": 5.15, "asymmetry": 0.68}, "Au": {"Vzz_1e21_V_per_m2": 12.0, "asymmetry": 0.44, "Vzz_axis": "along b", "isotope": "197Au", "quadrupole_coupling_size_MHz": 159, "highest_NQR_line_MHz": 82.2}}}, "structure": {"cell": {"a": 4.925, "b": 4.6, "c": 12.328}, "sites": [["Ba", "2a", 0, 0, 0], ["Ba", "2b", 0.5, 0, 0.2737], ["Ag", "2a", 0, 0, 0.7056], ["Au", "2b", 0.5, 0, 0.5641]], "relaxed_in": "r²SCAN", "starting_structure": "a calculated one from the Open Quantum Materials Database"}, "ground_state": {"method": "r²SCAN", "program": "dft", "energy_above_hull_meV_per_atom": 6, "magnetic_order": "none"}, "notes_on_the_results": {"notes": ["By Löwdin's projections in the DFT code, Au's d orbitals hold 9.73 electrons, and dxy + dx²−y² − (dxz + dyz)/2 − dz² is 0.00, with z along the axis of Vzz. These counts move charge from anions to cations, so they compare only between sites with like neighbours, and to about 0.03 electron. A positive imbalance makes Vzz more positive, but uneven p orbitals, which aren't counted, often outweigh it.", "The gradient at Au is less sure than the known error says. Those of linear gold(I) were 11 to 38% too small, and those of square-planar gold(III) up to 1.9 mm/s off, most of all where the measured one is near zero.", "At Ba1, Ba2 and Ag, a coarser mesh of k-points may change the gradient by up to a quarter, or by 0.04 × 10²¹ V/m² where it is small.", "Where the asymmetry is near 1, Vzz's sign and axis say little.", "The remaining notes are on the crystal's structure and ground state.", "The crystal lies 6 meV per atom above another structure of this formula, one from OQMD in space group Pmc2_1."]}, "run_times": {"this_property": ["r²SCAN single point with electric field gradients (4 atoms, 7,344 k-points): 48 s on 16 vCPUs (Intel Xeon).", "r²SCAN single point with electric field gradients on a coarser k-mesh as a check (4 atoms, 3,024 k-points): 2.4 min on 4 vCPUs (Intel Xeon).", "r²SCAN single point (4 atoms, 1,512 k-points): 78 s on 4 vCPUs (Intel Xeon).", "Together these used 27 vCPU-minutes."]}}